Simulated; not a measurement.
{"property": "binding energies and charge levels of a defect pair", "host": "wurtzite GaN", "formula": "GaN", "space_group": "P6_3mc", "defect": "B on a site of Ga next to Cd on a site of Ga", "symbol": "B_Ga–Cd_Ga", "method": "The defects' values and the gaps are calculated by DFT, and not measured. The main ones are the hybrid HSE06's, with r²SCAN's beside them where those were obtained. The program is the DFT code, a plane-wave PAW code, at 420 eV, with one mean-value k-point in each supercell. In every functional the cell is held at r²SCAN's lattice, and the host's sites and the distances between them are r²SCAN's. At each charge r²SCAN relaxed many starts in the small cell (sites, bonds made or broken, spins and random moves), and the best of those in the main cell. HSE06 then relaxed the best few at the charges that might be stable, with further starts where a carrier might settle on one atom. Charged cells have Kumagai and Oba's correction (Phys. Rev. B 89, 195205), by our own code, with the static permittivity. Band edges are the perfect crystal's in the same functional, a hybrid's from a coarse mesh plus r²SCAN's change to a fine one, and they aren't shifted to the measured gap. As a check of the size, r²SCAN's lowest structures were relaxed again in the large cell. There is no spin–orbit coupling, dispersion term or vibrational energy. Each run's spin is collinear and fixed. Open shells with no net spin were tried only on dangling bonds in a covalent crystal, or where some moments had turned over by themselves. Holes on separate anions were mostly tried only with parallel spins, so their net spin is undecided.", "known_error": "Against 60 measured levels of pairs, most of them in Si and none a deep one in an oxide, this method's HSE06 missed by 0.09 eV on average and by at most 0.42, so close levels or spins may be in the wrong order, and 14 of the 60 came out metastable or at or beyond a band's edge. Against 18 measured binding energies HSE06 missed by 0.21 eV on average and by at most 0.74, nearly always binding too strongly. Other functionals' values weren't checked against measurements. Levels in wide-gap oxides and nitrides are probably less sure, since they move with the share of exact exchange. The large cell moved about 95% of r²SCAN's levels and bindings by 0.09 eV or less, though it tends to move a layered host's further. Searching 61 defects again, with three times the random moves, found a lower state in HSE06 for 5 of them, by 0.2 to 0.5 eV, and at 7 of 183 stable charges.", "definitions": "The two parts are nearest neighbours of their kinds of site, and an interstitial lies beside its partner or on an atom beside it. A binding energy is the separate parts' energy less the pair's, so it's positive where they attract. At a fixed charge the parts share it in the cheapest way that their counted states allow, which may leave a hole (h⁺) or an electron (e⁻) to the crystal. At a given Fermi level each has its own stable charge, and electrons come and go at that level. A neutral defect is the lowest of its neutral state and its charged ones with their carriers given to the crystal, at the band's edge or self-trapped. Each charge has the lowest sites, shape and spin that were found for it, so a level may join states on unlike sites. Levels are thermodynamic. Stable charges, structures and unlabelled values are HSE06's. A level at or just beyond an edge is of a localised state, and may lie inside the real gap, above all where HSE06's is too narrow. Another functional's values are for the same charges, from its own valence band, and may lie outside its own gap. They're left out where no such state was obtained in it, or its lowest isn't counted. A state isn't counted if a carrier has over 30% of its weight spread on the far half of the atoms, so shallow, hydrogen-like levels are missing, and such a donor or acceptor shows as charged across the gap. Nor is one in which the host breaks down at an extreme charge, by joining its anions with more holes than the parts bring or by further atoms leaving their sites, though most that have a milder charge's shape do count, as do most pairs with v_O at +2. Such states weren't searched in full. A state's energy is its cell's less the perfect cell's, with its electrons exchanged at the valence band's top and no reservoir for its atoms. Its nearest atoms are in Å from its middle. An atom's moment is the spin in its share of the cell, which can be a neighbour's dangling bond's. A small v is a vacancy.", "notes_with_values_in_HSE06_unless_they_name_another_method": ["Some of these results are doubtful; see the notes after them."], "band_gap_eV": {"HSE06": 3.2, "r2SCAN": 2.35}, "binding_energies": {"at_fixed_charge": [{"reaction": "B_Ga(+1) + Cd_Ga(0) → B_Ga–Cd_Ga(+1)", "binding_eV": {"HSE06": 0.36, "r2SCAN": 0.58, "r2SCAN_in_the_large_cell": 0.58}}, {"reaction": "B_Ga(0) + Cd_Ga(0) → B_Ga–Cd_Ga(0)", "binding_eV": {"HSE06": 0.37, "r2SCAN": 0.28, "r2SCAN_in_the_large_cell": 0.25}}, {"reaction": "B_Ga(0) + Cd_Ga(-1) → B_Ga–Cd_Ga(-1)", "binding_eV": {"HSE06": 0.24, "r2SCAN": 0.24, "r2SCAN_in_the_large_cell": 0.2}}], "by_fermi_level_in_HSE06": [{"fermi_level": "the valence band's top", "reaction": "B_Ga(+1) + Cd_Ga(0) → B_Ga–Cd_Ga(+1)", "doubt": "Undecided, since in HSE06 it would move by +0.8 eV with the rearranged states that aren't counted.", "binding_eV": {"HSE06": 0.36}}, {"fermi_level": "mid-gap", "reaction": "B_Ga(0) + Cd_Ga(-1) → B_Ga–Cd_Ga(-1)", "binding_eV": {"HSE06": 0.24}}, {"fermi_level": "the conduction band's bottom", "reaction": "B_Ga(0) + Cd_Ga(-1) → B_Ga–Cd_Ga(-1)", "binding_eV": {"HSE06": 0.24}}], "between_neutral_defects_in_HSE06": {"binding_eV": {"HSE06": 0.37}, "with_their_carriers_in_the_crystal": []}, "further_apart_in_r2SCAN": {"charge": -1, "about": "Some pairings beyond nearest neighbours, on the nearest pair's kinds of site, each relaxed once at its spin, with no search. A negative energy means that it's bound more strongly.", "pairings": [{"sites_apart_Å": 4.5, "energy_above_the_nearest_pair_eV": {"r2SCAN": 0.22}}, {"sites_apart_Å": 4.5, "energy_above_the_nearest_pair_eV": {"r2SCAN": 0.24}}, {"sites_apart_Å": 4.5, "energy_above_the_nearest_pair_eV": {"r2SCAN": 0.27}}]}}, "stable_charges_in_HSE06": [1, 0, -1], "charge_transition_levels": [{"transition": "(+1/0)", "above_valence_band_eV": {"HSE06": 0.03, "r2SCAN": -0.12, "r2SCAN_in_the_large_cell": -0.11}, "below_conduction_band_in_HSE06_eV": 3.17}, {"transition": "(0/-1)", "above_valence_band_eV": {"HSE06": 0.61, "r2SCAN": 0.27, "r2SCAN_in_the_large_cell": 0.28}, "below_conduction_band_in_HSE06_eV": 2.59}], "parts_alone": {"B_Ga": {"stable_charges_in_HSE06": [1, 0], "charge_transition_levels": [{"transition": "(+1/0)", "above_valence_band_eV": {"HSE06": 0.04, "r2SCAN": -0.42, "r2SCAN_in_the_large_cell": -0.44}, "below_conduction_band_in_HSE06_eV": 3.15}]}, "Cd_Ga": {"stable_charges_in_HSE06": [0, -1], "charge_transition_levels": [{"transition": "(0/-1)", "above_valence_band_eV": {"HSE06": 0.47, "r2SCAN": 0.24, "r2SCAN_in_the_large_cell": 0.23}, "below_conduction_band_in_HSE06_eV": 2.73}]}}, "states": [{"method": "HSE06", "charge": 2, "stable_for_fermi_levels_eV": null, "net_spin_μB": 1, "structure": "One B lies 0.56 Å from a 4-fold site of Ga, with 3 N at 1.49 to 1.54 Å. One Cd lies on a 4-fold site of Ga, with 4 N at 2.12 to 2.23 Å. Those two atoms are 3.19 Å apart. Its largest moments, in μB, are 0.83 on N, 0.56 on N and -0.46 on N. With opposed moments it may be a broken-symmetry stand-in, in which case the true spin state and the gaps to other spins may differ.", "energy_eV": {"HSE06": -842.122}, "of_which_Kumagai_Oba_correction_eV": 0.598}, {"method": "HSE06", "charge": 1, "stable_for_fermi_levels_eV": [0.0, 0.03], "net_spin_μB": 2, "structure": "One B lies on a 4-fold site of Ga, with 4 N at 1.61 to 1.67 Å. One Cd lies on a 4-fold site of Ga, with 4 N at 2.11 to 2.25 Å. Those two atoms are 3.25 Å apart. Its largest moments, in μB, are 0.56 on N, 0.50 on N and 0.38 on N.", "energy_eV": {"HSE06": -842.501}, "of_which_Kumagai_Oba_correction_eV": 0.151, "nearest_atoms": ["B -0.78 -1.43 0.04", "Cd 0.78 1.43 -0.04", "N -0.92 0.06 -0.56", "N -2.13 -2.17 -0.52", "N 0.59 -2.15 -0.51", "N -0.76 -1.38 1.71", "N 0.83 3.44 -0.67", "N 2.58 0.38 -0.65", "N 0.84 1.39 2.18"]}, {"method": "HSE06", "charge": 0, "stable_for_fermi_levels_eV": [0.03, 0.61], "net_spin_μB": 1, "structure": "One B lies on a 4-fold site of Ga, with 4 N at 1.61 to 1.66 Å. One Cd lies on a 4-fold site of Ga, with 4 N at 2.14 to 2.35 Å. Those two atoms are 3.28 Å apart. Its largest moments, in μB, are 0.66 on N.", "energy_eV": {"HSE06": -842.471}, "of_which_Kumagai_Oba_correction_eV": 0, "nearest_atoms": ["B -0.81 -1.42 0.01", "Cd 0.81 1.42 -0.01", "N -0.99 0.05 -0.62", "N -2.16 -2.17 -0.56", "N 0.56 -2.15 -0.55", "N -0.79 -1.36 1.67", "N 2.54 0.39 -0.72", "N 0.79 3.45 -0.72", "N 0.79 1.40 2.14"], "next_state_found": {"method": "HSE06", "higher_by_eV": {"HSE06": 0.03}, "net_spin_μB": 1, "structure": "One B lies 0.44 Å from a 4-fold site of Ga, with 3 N at 1.48 to 1.55 Å. One Cd lies on a 4-fold site of Ga, with 4 N at 2.15 to 2.29 Å. Those two atoms are 2.84 Å apart. Its largest moments, in μB, are 0.81 on N."}}, {"method": "HSE06", "charge": -1, "stable_for_fermi_levels_eV": [0.61, 3.2], "net_spin_μB": 0, "structure": "One B lies on a 4-fold site of Ga, with 4 N at 1.57 to 1.71 Å. One Cd lies on a 4-fold site of Ga, with 4 N at 2.18 to 2.21 Å. Those two atoms are 3.15 Å apart.", "energy_eV": {"HSE06": -841.866}, "of_which_Kumagai_Oba_correction_eV": 0.164, "nearest_atoms": ["B -0.80 -1.36 -0.01", "Cd 0.80 1.36 0.01", "N -0.91 0.10 -0.59", "N -2.13 -2.20 -0.53", "N 0.61 -2.14 -0.54", "N -0.75 -1.35 1.70", "N 2.62 0.40 -0.69", "N 0.86 1.41 2.19", "N 0.85 3.43 -0.69"], "next_state_found": {"method": "HSE06", "higher_by_eV": {"HSE06": 0.04}, "net_spin_μB": 0, "structure": "One B lies on a 4-fold site of Ga, with 4 N at 1.58 to 1.69 Å. One Cd lies on a 4-fold site of Ga, with 4 N at 2.17 to 2.20 Å. Those two atoms are 3.15 Å apart."}}], "search": {"charges_tried": [-3, -2, -1, 0, 1, 2, 3], "r2SCAN_relaxations_in_the_small_cell": 375, "r2SCAN_relaxations_in_the_main_cell": 30, "HSE06_relaxations": 18}, "host_crystal": {"lattice": "relaxed in r²SCAN", "primitive_cell_Å": ["3.1830 0.0000 0.0000", "-1.5915 2.7566 0.0000", "0.0000 0.0000 5.1833"], "atoms_Å": ["Ga 0.0000 1.8377 0.0001", "Ga 1.5915 0.9189 2.5917", "N 0.0000 1.8377 1.9530", "N 1.5915 0.9189 4.5447"], "static_permittivity_in_r2SCAN_xx_yy_zz": [9.6, 9.6, 10.6], "supercells": {"small": {"atoms": 72, "nearest_image_Å": 9.9}, "main": {"atoms": 156, "nearest_image_Å": 12.6, "matrix": [[3, -1, 1], [-2, -3, 2], [1, -2, -2]], "k_point": [0.23, 0.27, 0.25]}, "large": {"atoms": 312, "nearest_image_Å": 16.4}}}, "notes_on_the_results": {"notes_with_values_in_HSE06_unless_they_name_another_method": ["B_Ga–Cd_Ga(+2) has a state in which atoms of the host have joined or left their sites to take the further holes, which isn't counted. It would lie under the less positive charges for a Fermi level below 0.37 eV.", "B_Ga–Cd_Ga(+3) has a state in which atoms of the host have joined or left their sites to take the further holes, which isn't counted. It would lie under the less positive charges for a Fermi level below 0.27 eV."]}, "run_times": ["search of many r²SCAN relaxations, four at a time, in the small cell, 10 runs (72 atoms): 560 to 2,008 s each on 16 vCPUs (AMD EPYC, Intel Xeon).", "r²SCAN relaxation, in the main cell, 35 runs: 49 to 278 s each on 8 vCPUs (AMD EPYC, Intel Xeon).", "HSE06 band edges, in the primitive cell (4 atoms): 11 s on 32 vCPUs (AMD EPYC).", "r²SCAN band edges, in the primitive cell, 2 runs (4 atoms): 6 to 9 s each on 32 vCPUs (AMD EPYC).", "HSE06 relaxation, in the main cell, 19 runs: 6 to 21 s each on one H100.", "r²SCAN relaxation, in the large cell: 58 s on 32 vCPUs (AMD EPYC).", "r²SCAN relaxation, in the large cell, 3 runs: 6 to 11 s each on one H100."]}